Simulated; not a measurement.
{"formula": "In2IrO6", "space_group": "P4_2/mnm", "property": "electronic permittivity and Born charges", "method": {"name": "HSE06 perturbation theory, with the ions held, on the structure from r²SCAN, in its magnetic order and averaged over that order's domains", "program": "dft", "known_error": "In our tests of HSE06 on 15 magnetic insulators, beside four in which it gave no value or didn't finish, the electronic permittivity was typically 6% from the measured one, and no crystal's mean error was much over 10%, except in two compounds of Eu, whose values were 20 and 51% too high, but no tested crystal had a moment on a 4d or 5d metal."}, "notes": ["The indices and the reflectance, at normal incidence, hold well below the gap and above the vibrations, and the polarisability is by Clausius and Mossotti's relation. A single permittivity is a mean over directions, and the single index and the reflectance follow from the mean electronic permittivity. The principal indices are listed lowest first, and the birefringence is their spread.", "Tensors have x along a and y in the plane of a and b, and a Born tensor is that of the atom at its site's listed position, with a row for each direction of the field. An element's sites are numbered in the structure's order.", "The structure's stability wasn't tested in HSE06.", "The values leave out spin–orbit coupling.", "The remaining notes are on the crystal's structure and ground state.", "The magnetic orders were compared without spin–orbit coupling, which is strong on Ir, and can change which is lowest.", "r²SCAN can choose the wrong magnetic order, or give one to a crystal that really has none."], "caution": "Some of these results are doubtful; see the notes after them.", "structure": {"cell": {"a": 4.741, "c": 9.828}, "sites": [["In", "4e", 0, 0, 0.3317], ["Ir", "2a", 0, 0, 0], ["O", "4f", 0.2787, 0.2787, 0], ["O", "8j", 0.3131, 0.3131, 0.3476]], "relaxed_in": "r²SCAN", "starting_structure": "a calculated one from the Alexandria database"}, "values": {"electronic_permittivity": 6.51, "refractive_index": 2.55, "principal_refractive_indices": [2.546, 2.546, 2.563], "birefringence": 0.017, "reflectance_below_the_gap": 0.191, "electronic_polarisability_Å3_per_formula_unit": 17.1, "electronic_permittivity_tensor": [[6.48, 0, 0], [0, 6.48, 0], [0, 0, 6.57]], "born_charges_e": [{"site": "In", "mean": 4.2, "tensor": [[4.11, 0.16, 0], [0.16, 4.11, 0], [0, 0, 4.37]]}, {"site": "Ir", "mean": 6.57, "tensor": [[6.52, 0.93, 0], [0.93, 6.52, 0], [0, 0, 6.66]]}, {"site": "O1", "mean": -2.72, "tensor": [[-3.27, -1.69, 0], [-1.69, -3.27, 0], [0, 0, -1.61]]}, {"site": "O2", "mean": -2.38, "tensor": [[-2.05, -0.63, -0.94], [-0.63, -2.05, -0.94], [-0.93, -0.93, -3.05]]}]}, "ground_state": {"method": "r²SCAN", "program": "dft", "energy_above_hull_meV_per_atom": 62, "magnetic_order": "antiferromagnetic"}, "notes_on_the_results": {"notes": ["Where the gap without exact exchange is narrow or closed, as it is here, HSE06's electronic permittivity can be far off.", "The remaining notes are on the crystal's structure and ground state.", "The ground state's band edges weren't searched for again with spin–orbit coupling, so its gap with that may be too wide.", "Without a U, the gap in r²SCAN of a compound with moments on an open d shell can be several times too narrow."]}, "run_times": {"this_property": ["HSE06 single point (36 atoms, 24 k-points, spin-polarised): 74 s on 16 vCPUs (AMD EPYC).", "HSE06 DFPT permittivity and Born charges with their ground state (36 atoms, 24 k-points, spin-polarised): 65 min on 32 vCPUs (AMD EPYC).", "Together these used 35 vCPU-hours."]}}